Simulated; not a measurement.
{"formula": "Co2CrGe", "space_group": "P4/mmm", "property": "optical response and colour of a metal", "method": {"name": "r²SCAN", "program": "dft", "known_error": "In our tests on 21 metals, its reflectance near 633 nm missed the measured one by 4 percentage points in the median, but by 19 to 28 in copper, TiN and AuAl₂, and in an earlier test by 38 in VN."}, "notes": ["The spectrum is that of independent particles, without local fields or spin–orbit coupling. The free electrons' damping isn't calculated, but taken as 0.1 eV. The transitions between bands are smeared by 0.1 eV, and their lifetimes, which would smooth peaks and dips, are left out.", "A reflectance is a flat surface's at normal incidence, and the colour is that of its mirror reflection in daylight. They and ε are means over polarisations. The film is free-standing and has that mean ε, and the sunlight is AM1.5G. The sphere is far smaller than the wavelength, and a value for a range is a mean over photon energy.", "These are the figures of the magnetic order that is given, and can change much with that order. The plasma energy and colour can be far off if the moments are false.", "The lowest plasmon is taken as the first energy at which ε₁ rises through zero with an ε₂ under 2, or under 5 if that zero is sharp. The strongest peak of energy loss can lie far higher. Over 8 eV ε₁ often grazes zero, so the plasmon can be many eV wide, and another zero could have counted. Its energy hasn't been tested against measurement.", "The remaining notes are on the crystal's structure and ground state.", "r²SCAN puts the magnetic metals Cr, Fe and Co too low in energy beside many of their compounds, so one that has been made can seem unstable, most of all where that element is among its competing phases.", "r²SCAN can give a metal moments that are too large, or that the real one lacks, and can choose the wrong order."], "structure": {"cell": {"a": 3.954, "c": 2.958}, "sites": [["Co", "2e", 0, 0.5, 0.5], ["Cr", "1a", 0, 0, 0], ["Ge", "1c", 0.5, 0.5, 0]], "relaxed_in": "r²SCAN", "starting_structure": "a calculated one from the Open Quantum Materials Database"}, "values": {"unscreened_plasma_energy_of_free_electrons_eV": 3.32, "least_unscreened_plasma_energy_over_polarisations_eV": 2.79, "polarisation_of_plasmon_and_onset": "across c", "lowest_plasmon_eV": 19.35, "interband_onset_eV": null, "reflectance_percent": {"450 nm": 53, "550 nm": 50, "633 nm": 47, "650 nm": 47}, "permittivity_at_633_nm": {"ε1": 16, "ε2": 18}, "interband_ε2": {"0.5 eV": 42, "0.75 eV": 31, "1 eV": 31, "1.25 eV": 16, "1.5 eV": 14, "2 eV": 19, "3 eV": 24, "5 eV": 11}, "colour_CIELAB": {"L*": 76, "a*": -1, "b*": -3, "C*": 3}, "sunlight_absorbed_by_an_opaque_piece_percent": 48, "daylight_through_a_10_nm_film_percent": 19, "width_of_hyperbolic_range_eV": 0.0, "absorption_of_a_small_sphere_in_water_um2_per_um3": {"400 to 700 nm": 8.2, "700 to 1350 nm": 5.3}, "mean_interband_ε2_from_800_to_2500_nm": 25}, "ground_state": {"method": "r²SCAN", "program": "dft", "energy_above_hull_meV_per_atom": 86, "magnetic_order": "ferromagnetic"}, "notes_on_the_results": {"notes": ["The free electrons' plasma energy is 3.32 eV (3.6 across c and 2.8 along c). The plasmon is given for light polarised across c, where the crystal conducts best. That polarisation's ε₁ first rises through zero at 0.82 eV, but with an ε₂ of 31 that is too damped to count as a plasmon. The lowest zero that is sharp, or has little loss, is the plasmon at 19.35 eV.", "Up to 8 eV, the mean ε₂ of the transitions between bands has a local peak of 27 at 2.8 eV. For light polarised across c, the ε₂ of the transitions between bands is already over 1 at 0.3 eV, the lowest energy that is looked at, so no onset is given. A clear window, in which it stays under 1 just above the plasmon, is looked for only where the plasmon lies under 5 eV.", "At 633 nm, depending on the polarisation, it reflects 47% across c and 49% along c, a contrast of 2 points.", "Between 0.5 and 5 eV, a small sphere of it in water absorbs with its most prominent peak at 1.27 eV, where its cross-section for each volume is 7.0 μm² per μm³ and ε is 1.9 + 17i for the polarisation that absorbs most. By 5 eV that cross-section has risen further, to 48. The sphere's plasmon needs ε₁ near −3.5 and a small ε₂.", "From 0.36 eV to 0.81 eV, ε₁ is negative for one polarisation and positive for another, and that is the widest of several such stretches. But to count as hyperbolic it has to be larger in size than ε₂ in both, and no such range is 0.05 eV wide. Within that stretch it comes nearest at 0.47 eV, where ε is −31 + 54i across c and 13 + 52i along c.", "The remaining notes are on the crystal's structure and ground state.", "The crystal lies 86 meV per atom above another structure of this formula, one from the Materials Project in space group Fm-3m."]}, "run_times": {"this_property": ["r²SCAN single point with independent-particle optics (4 atoms, 4,320 k-points, 2,160-point k-mesh for the optics, 67 bands, k·p interpolation between the k-points, spin-polarised): 3.9 min on 4 vCPUs (Intel Xeon)."]}}